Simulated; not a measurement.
{"formula": "Zr2V2C3", "space_group": "C2/m", "property": "vacancy", "of": {"defect": "V vacancy", "charge": 0}, "method": {"name": "r²SCAN supercell, relaxed in a fixed cell", "program": "dft", "known_error": "In 25 pure metals the vacancy's energy was 0.3 eV from the measured one on average and up to 1.1 eV off; no alloy or metallic compound was checked, and of magnetic compounds only two oxides, whose O vacancies were 0.3 and 0.9 eV too high."}, "notes": ["It is in a supercell of 63 atoms that repeats every 9.5 Å.", "In the compound the chemical potential of V is at most its element's, and wherever it is lower, the vacancy costs less by as much."], "structure": {"cell": {"a": 10.905, "b": 3.175, "c": 5.309, "beta": 108.89}, "sites": [["Zr", "4i", 0.3882, 0, 0.162], ["V", "4i", 0.1519, 0, 0.3388], ["C", "2a", 0, 0, 0], ["C", "4i", 0.2476, 0, 0.7356]], "relaxed_in": "r²SCAN", "starting_structure": "a calculated one, made by putting other elements into a structure from the Materials Project or the Crystallography Open Database and relaxing it with the learned potential PET-OMat"}, "values": {"formation_energy_with_its_atom_put_in_its_element_eV": 4.46, "the_same_with_no_atom_moved_eV": 5.22, "element_as": "bcc V (space group Im-3m)", "change_of_net_moment_muB": 0.0}, "ground_state": {"method": "r²SCAN", "program": "dft", "energy_above_hull_meV_per_atom": 4, "magnetic_order": "none"}, "notes_on_the_results": {"notes": ["Relaxing moves the nearest atoms: 4 C by 0.11 Å outwards on average.", "A learned potential (PET-OMat) gave DFT its first guess, and found no other low minimum by pushing the atoms around this vacancy."]}, "run_times": {"this_property": ["The learned potential PET-OMat, relaxations of a supercell with a vacancy (62 atoms, 1 defect position): 26 s on 16 vCPUs (AMD EPYC).", "r²SCAN relaxation in a fixed cell, 2 runs (3×3×3 k-mesh): 32 s (63 atoms, 4 steps) and 50 s (62 atoms, 6 steps) on 16 vCPUs (AMD EPYC).", "r²SCAN single point, 4 runs (62 atoms): from 31 s (3×3×3 k-mesh) to 2.3 min (180 k-points) on 16 vCPUs (AMD EPYC), summing to 5.1 min.", "r²SCAN single point, 2 runs (7 atoms): 5 s (243 k-points) and 24 s (1,620 k-points) on 4 vCPUs.", "Together these used 1.9 vCPU-hours.", "Its runs, timed or not, include those on the perfect crystal, but not any shared ones behind its element's energy."]}}